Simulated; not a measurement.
{"formula": "Mg3BiSb", "space_group": "P-1", "property": "electric field gradients and quadrupole couplings", "method": {"name": "r²SCAN+rVV10", "program": "dft", "known_error": "In our tests on 74 crystals, 83 quadrupole couplings of various elements lay typically 10% from the measured ones, and within 25% four times in five, though small ones can be far off."}, "notes": ["The gradients are for atoms at rest. Vzz is the tensor's principal value of largest size. A coupling is the size of eQVzz/h, for the isotope's tabulated quadrupole moment Q (Stone, IAEA, INDC(NDS)-0833, 2021, and for Bi arXiv:2503.19488). A site's number counts its element's sites in the structure's order. The gradients are calculated with harder PAW data than usual, which can change the gradients at elements other than Bi by about a tenth.", "Spin–orbit coupling is left out, which can move the gradients at and beside Bi and Sb. In our tests it moved some heavy elements' by next to nothing, and Bi's in Bi₂Se₃ by over half.", "The remaining notes are on the crystal's structure and ground state.", "The ground state's two gaps alone don't show whether spin–orbit coupling has inverted the bands.", "Without spin–orbit coupling, the gap in r²SCAN+rVV10 of a compound of Pb, Bi or Po can be far wider than the real one, as it is in PbTe and Bi₂Te₃.", "With spin–orbit coupling a gap in r²SCAN+rVV10 is usually too narrow, unless the bands are inverted, so it needn't be nearer the real one than the gap without."], "caution": "Some of these results are doubtful; see the notes after them.", "values": {"sites": {"Mg1": {"Vzz_1e21_V_per_m2": 0.49, "asymmetry": 0.88, "isotope": "25Mg", "quadrupole_coupling_size_MHz": 2.34, "highest_NQR_line_MHz": 0.63}, "Mg2": {"Vzz_1e21_V_per_m2": 0.39, "asymmetry": 0.76, "isotope": "25Mg", "quadrupole_coupling_size_MHz": 1.87, "highest_NQR_line_MHz": 0.514}, "Mg3": {"Vzz_1e21_V_per_m2": 0.89, "asymmetry": 0.32, "isotope": "25Mg", "quadrupole_coupling_size_MHz": 4.28, "highest_NQR_line_MHz": 1.26}, "Bi": {"Vzz_1e21_V_per_m2": -15.9, "asymmetry": 0.21, "Vzz_axis": "along a", "isotope": "209Bi", "quadrupole_coupling_size_MHz": 162, "highest_NQR_line_MHz": 26.9}, "Sb": {"Vzz_1e21_V_per_m2": 3.52, "asymmetry": 0.36, "isotope": "121Sb", "quadrupole_coupling_size_MHz": 46.2, "highest_NQR_line_MHz": 13.5}}}, "structure": {"cell": {"a": 4.665, "b": 8.217, "c": 8.301, "alpha": 98.52, "beta": 90, "gamma": 106.22}, "sites": [["Mg", "2i", 0.0633, 0.1175, 0.2058], ["Mg", "2i", 0.1855, 0.3672, 0.5774], ["Mg", "2i", 0.3106, 0.6279, 0.9344], ["Bi", "2i", 0.1276, 0.2456, 0.8872], ["Sb", "2i", 0.3662, 0.7381, 0.6186]], "relaxed_in": "r²SCAN+rVV10", "starting_structure": "a calculated one from the Alexandria database"}, "ground_state": {"method": "r²SCAN+rVV10", "program": "dft", "energy_above_hull_meV_per_atom": 20, "magnetic_order": "none"}, "notes_on_the_results": {"notes": ["By Löwdin's projections, Bi's p orbital along the axis of Vzz holds 1.67 electrons, and the two across it 1.64 each on average. These counts move charge from anions to cations, so they compare only between sites with like neighbours, and to about 0.03 electron. In our tests an imbalance of under 0.2 electron followed the gradient poorly.", "Where the asymmetry is near 1, Vzz's sign and axis say little.", "The remaining notes are on the crystal's structure and ground state.", "Another structure of this formula, one from the Materials Project in space group P3m1, lies 14 meV per atom below the crystal."]}, "run_times": {"this_property": ["r²SCAN+rVV10 single point with electric field gradients (10 atoms, 128 k-points, 800 eV cutoff): 24 s on 16 vCPUs (AMD EPYC).", "r²SCAN+rVV10 single point (10 atoms, 128 k-points): 15 s on 16 vCPUs (AMD EPYC).", "Together these used 10 vCPU-minutes."]}}